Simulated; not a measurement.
{"formula": "Ta2NbW3Mo6", "space_group": "Immm", "property": "Bader charges", "method": {"name": "r²SCAN, with Bader's analysis of the density", "program": "our DFT code", "known_error": "In our tests on over 100 crystals, our DFT code's and VASP's mean charges of an element differed by 0.01 e in the median, and by about 0.3 e at most, in perchlorates, where our DFT code's match a calculation with all the electrons."}, "notes": ["A Bader charge is not an oxidation state: in a salt it's usually smaller, and in an alloy it also counts how the atoms share the space.", "Our own script averages the atoms' charges, and gives any maximum of the density on a bond between two like atoms of a non-metal or metalloid to those atoms.", "Electrons between the atoms, as in an electride, count as an atom's unless the density has a maximum there.", "The values leave out spin–orbit coupling."], "values": {"mean_charges_e": {"Ta": 0.7, "Nb": 0.74, "W": -0.26, "Mo": -0.23}, "mean_basin_volumes_Å3": {"Ta": 14.7, "Nb": 14.0, "W": 17.6, "Mo": 16.3}}, "structure": {"cell": {"a": 4.505, "b": 6.377, "c": 13.514}, "sites": [["Ta", "4i", 0, 0, 0.3335], ["Nb", "2a", 0, 0, 0], ["W", "2d", 0.5, 0, 0.5], ["W", "4j", 0.5, 0, 0.1675], ["Mo", "4h", 0, 0.2506, 0.5], ["Mo", "8l", 0, 0.2497, 0.1665]], "relaxed_in": "r²SCAN", "starting_structure": "a calculated one from the Alexandria database"}, "ground_state": {"method": "r²SCAN", "program": "our DFT code", "energy_above_hull_meV_per_atom": 3, "magnetic_order": "none"}, "run_times": {"this_property": ["Our DFT code, r²SCAN single point with Bader charges (12 atoms, 480 k-points): 17 s on 16 vCPUs (AMD EPYC)."]}}